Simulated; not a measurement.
{"formula": "Y2CuSi3", "space_group": "Imm2", "property": "optical response and colour of a metal", "method": {"name": "r²SCAN", "program": "dft", "known_error": "In our tests on 21 metals, its reflectance near 633 nm missed the measured one by 4 percentage points in the median, but by 19 to 28 in copper, TiN and AuAl₂, and in an earlier test by 38 in VN."}, "notes": ["The spectrum is that of independent particles, without local fields or spin–orbit coupling. The free electrons' damping isn't calculated, but taken as 0.1 eV. The transitions between bands are smeared by 0.1 eV, and their lifetimes, which would smooth peaks and dips, are left out.", "A reflectance is a flat surface's at normal incidence, and the colour is that of its mirror reflection in daylight. They and ε are means over polarisations. The film is free-standing and has that mean ε, and the sunlight is AM1.5G. The sphere is far smaller than the wavelength, and a value for a range is a mean over photon energy.", "The lowest plasmon is taken as the first energy at which ε₁ rises through zero with an ε₂ under 2, or under 5 if that zero is sharp. The strongest peak of energy loss can lie far higher. Over 8 eV ε₁ often grazes zero, so the plasmon can be many eV wide, and another zero could have counted. Its energy hasn't been tested against measurement."], "values": {"unscreened_plasma_energy_of_free_electrons_eV": 3.86, "least_unscreened_plasma_energy_over_polarisations_eV": 3.26, "polarisation_of_plasmon_and_onset": "along a", "lowest_plasmon_eV": 15.26, "interband_onset_eV": null, "reflectance_percent": {"450 nm": 48, "550 nm": 48, "633 nm": 49, "650 nm": 50}, "permittivity_at_633_nm": {"ε1": 2.6, "ε2": 17}, "interband_ε2": {"0.5 eV": 14, "0.75 eV": 15, "1 eV": 28, "1.25 eV": 31, "1.5 eV": 23, "2 eV": 17, "3 eV": 14, "5 eV": 11}, "colour_CIELAB": {"L*": 75, "a*": -1, "b*": 0, "C*": 1}, "sunlight_absorbed_by_an_opaque_piece_percent": 47, "daylight_through_a_10_nm_film_percent": 26, "width_of_hyperbolic_range_eV": 0.0, "absorption_of_a_small_sphere_in_water_um2_per_um3": {"400 to 700 nm": 15, "700 to 1350 nm": 5.3}, "mean_interband_ε2_from_800_to_2500_nm": 23}, "structure": {"cell": {"a": 3.98, "b": 4.073, "c": 13.802}, "sites": [["Y", "2a", 0, 0, 0], ["Y", "2b", 0, 0.5, 0.2556], ["Cu", "2a", 0, 0, 0.5895], ["Si", "2a", 0, 0, 0.4261], ["Si", "2b", 0, 0.5, 0.6654], ["Si", "2b", 0, 0.5, 0.8335]], "relaxed_in": "r²SCAN", "starting_structure": "a guess, made by putting other elements into another crystal's structure, and relaxing or resizing it with learned potentials"}, "ground_state": {"method": "r²SCAN", "program": "dft", "energy_above_hull_meV_per_atom": 31, "magnetic_order": "none"}, "notes_on_the_results": {"notes": ["The free electrons' plasma energy is 3.86 eV (4.4 along a, 3.9 along b and 3.3 along c). The plasmon is given for light polarised along a, where the crystal conducts best. That polarisation's ε₁ first rises through zero at 0.77 eV, but with an ε₂ of 23 that is too damped to count as a plasmon. The lowest zero that is sharp, or has little loss, is the plasmon at 15.26 eV.", "Up to 8 eV, the mean ε₂ of the transitions between bands has a local peak of 33 at 1.2 eV. For light polarised along a, the ε₂ of the transitions between bands is already over 1 at 0.3 eV, the lowest energy that is looked at, so no onset is given. A clear window, in which it stays under 1 just above the plasmon, is looked for only where the plasmon lies under 5 eV.", "At 633 nm, by axis, ε is −1.6 + 19i along a, 5.2 + 16i along b and 4.3 + 17i along c. Depending on the polarisation, it reflects 54% along a, 45% along b and 47% along c, a contrast of 9 points.", "The absorption of a small sphere of it in water has no strong, clear peak between 0.5 and 5 eV, but rises to 49 μm² per μm³ by 5 eV. The sphere's plasmon needs ε₁ near −3.5 and a small ε₂.", "From 3.40 eV to 4.94 eV, ε₁ is negative for one polarisation and positive for another, and that is the widest of several such stretches. But to count as hyperbolic it has to be larger in size than ε₂ in both, and no such range is 0.05 eV wide. Within that stretch it comes nearest at 4.26 eV, where ε is −0.77 + 10i along a, 2.9 + 11i along b and −3.8 + 15i along c.", "The remaining notes are on the crystal's structure and ground state.", "The crystal lies 31 meV per atom above another structure of this formula, one from OQMD in space group Fmmm."]}, "run_times": {"this_property": ["r²SCAN single point with independent-particle optics (6 atoms, 512 k-points, 71 bands, k·p interpolation between the k-points): 93 s on 4 vCPUs (Intel Xeon)."]}}